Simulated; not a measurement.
{"formula": "Mn2Rh5ZnB2", "space_group": "P4/mbm", "property": "magnetic ground state among collinear orders", "method": {"name": "r²SCAN", "program": "dft", "known_error": "On metals of V to Ni other than oxides and halides in our tests, it told rightly whether a magnet has a net moment or is an antiferromagnet in 82 of 96, made strong magnets' net moments 14% too large on average, and gave moments to 13 of 22 that have no magnetic order. Its competing phases and elements may have used any of our builds. Put on one zero, their energies agreed within 0.13 meV per atom in nine of ten, but about one magnetic run in fifty ended in another state."}, "notes": ["The moments are spins alone, and a site's is that within a sphere whose radius is about 0.4 of its atom's shortest bond.", "Plain r²SCAN's moments in the antiferromagnetic metals that we tested were about right where the measured ones are large, but 1 to 2 μB too high where those are about 2 μB or less. Plain r²SCAN also gives moments, small or large, to many metals that have no magnetic order."], "caution": "Some of these results are doubtful; see the notes after them.", "values": {"magnetic_order": "antiferromagnetic", "kind_of_order_is_decided_in_this_method": true, "net_moment_μB_per_formula_unit": 0.0, "site_moments_μB": {"Mn": [4.07, -4.07]}, "list_of_orders": [{"order": "the ground state's order (spins opposed in all of the Mn–Mn pairs at 2.91 Å, none at 4.64 Å, half at 4.83 Å and all at 6.83 Å)", "energy_meV_per_magnetic_atom": -102}, {"order": "spins opposed in all of the Mn–Mn pairs at 2.91 Å, none at 4.64 Å, none at 4.83 Å and none at 6.83 Å", "energy_meV_per_magnetic_atom": -90}, {"order": "spins opposed in all of the Mn–Mn pairs at 2.91 Å, all at 4.64 Å, half at 4.83 Å and all at 6.83 Å", "energy_meV_per_magnetic_atom": -78}, {"order": "spins opposed in all of the Mn–Mn pairs at 2.91 Å, none at 4.64 Å, all at 4.83 Å and none at 6.83 Å", "energy_meV_per_magnetic_atom": -72}, {"order": "parallel spins", "energy_meV_per_magnetic_atom": 0}]}, "structure": {"cell": {"a": 9.274, "c": 2.892}, "sites": [["Mn", "4g", 0.177, 0.677, 0], ["Rh", "2c", 0, 0.5, 0.5], ["Rh", "8j", 0.0704, 0.2155, 0.5], ["Zn", "2a", 0, 0, 0], ["B", "4g", 0.3721, 0.8721, 0]], "relaxed_in": "r²SCAN", "starting_structure": "a calculated one from the Alexandria database"}, "ground_state": {"method": "r²SCAN", "program": "dft", "energy_above_hull_meV_per_atom": 0}, "notes_on_the_results": {"notes": ["By their coarse meshes of k-points, the list's energies can be several meV off.", "Spins are opposed in all of the Mn–Mn pairs at 2.89 Å.", "This is the lowest state found from 11 collinear starts. The list's distances and energies, per Mn, are from rougher runs with fewer k-points, on the structure relaxed from parallel spins. With the two compared states relaxed and with the full k-points, this state lies 101 meV per Mn below parallel spins. The list leaves out further states, from −70 up."]}}